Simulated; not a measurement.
{"series": "A metal's adatom takes a ligand from the terrace and desorbs (the metal and its face: W on W(110); the element that it takes: Cl; its other ligands, which are O atoms: 0; the atoms of that element on the cell's terrace: 4)", "what_changes": "the atoms of that element that it already has", "about": "These values are gathered from the members' own records, and the series may have further members that aren't given here. A pair of members is compared in the methods that have both. The methods disagree on it if two put it in opposite orders, each by more than any stated margin, and it's otherwise too close to tell if one is within that margin. Signs are counted likewise. A percentage is null where the mean size is within the margin. Agreement between methods doesn't show that they're right.", "quantities": [{"quantity": "the barrier to the ligand's uptake, from the lowest earlier minimum, in eV", "methods_and_checks": ["Plane-wave PAW DFT on slabs in the DFT code, with no zero-point terms. A learned potential proposed the structures, r²SCAN+rVV10 converged them, and any other method is a single point on those. This sort of step hasn't been checked against measurements. In a related check of 14 measured bonds of H, O, Cl and I atoms to metals, r²SCAN+rVV10 overbound by a mean 12% (28% in the four with a halogen), where RPBE erred by 5%. RPBE has no dispersion term, so can put a state that dispersion binds, as it does a large adsorbed molecule, far too high. The methods' agreement is therefore also counted without it. Each member's path starts from just one arrangement. So a difference of several tenths of an eV, or as much as a barrier itself, may only reflect the side from which the ligand comes, or a missed path."], "members": [{"member": "1", "note": "Its own record lists a doubt. ", "r²SCAN+rVV10": 0.74, "rev-vdW-DF2": 0.61, "RPBE": 0.87}, {"member": "2", "note": "Its own record lists a doubt.", "r²SCAN+rVV10": 1.25, "rev-vdW-DF2": 1.13, "RPBE": 0.84}, {"member": "3", "note": "Its own record lists a doubt. It counts from a form of the surface 0.12 eV below the prepared one. The barrier counts from before a move of 1.5 Å to the path's start, whose own saddle wasn't located. ", "r²SCAN+rVV10": 0.79, "rev-vdW-DF2": 0.62, "RPBE": 0.66}, {"member": "4", "note": "Its own record lists a doubt. It counts from a form of the surface 0.12 eV below the prepared one. The barrier counts from before a move of 1.1 Å to the path's start, whose own saddle wasn't located. Its path ends 0.17 eV above the lowest adsorbed product found. ", "r²SCAN+rVV10": 1.04, "rev-vdW-DF2": 1.0, "RPBE": 0.88}, {"member": "5", "note": "No path was found. It counts from a form of the surface 0.12 eV below the prepared one. One of its adsorbed product's ligands still sits in a hollow of the terrace."}], "agreement": {"margin": 0.03, "all methods but RPBE": {"on_each_member's_sign": {"agree": 4, "disagree": 0}, "on_each_pair's_order": {"agree": 5, "disagree": 0, "too_close_to_tell": 1}}, "all methods": {"on_each_member's_sign": {"agree": 4, "disagree": 0}, "on_each_pair's_order": {"agree": 2, "disagree": 2, "too_close_to_tell": 2}}, "rev-vdW-DF2 against r²SCAN+rVV10": {"on_each_member's_sign": {"agree": 4, "disagree": 0}, "on_each_pair's_order": {"agree": 5, "disagree": 0, "too_close_to_tell": 1}, "mean_difference": -0.115, "mean_absolute_difference_as_percent_of_the_mean_size": 12.0, "mean_absolute_difference_in_changes_between_members_as_percent_of_their_mean_size": 22.5}, "RPBE against r²SCAN+rVV10": {"on_each_member's_sign": {"agree": 4, "disagree": 0}, "on_each_pair's_order": {"agree": 2, "disagree": 2, "too_close_to_tell": 2}, "mean_difference": -0.143, "mean_absolute_difference_as_percent_of_the_mean_size": 21.7, "mean_absolute_difference_in_changes_between_members_as_percent_of_their_mean_size": 92.7}}}, {"quantity": "the reaction energy of the ligand's uptake, to the lowest adsorbed product found, in eV", "methods_and_checks": ["Plane-wave PAW DFT on slabs in the DFT code, with no zero-point terms. A learned potential proposed the structures, r²SCAN+rVV10 converged them, and any other method is a single point on those. This sort of step hasn't been checked against measurements. In a related check of 14 measured bonds of H, O, Cl and I atoms to metals, r²SCAN+rVV10 overbound by a mean 12% (28% in the four with a halogen), where RPBE erred by 5%. RPBE has no dispersion term, so can put a state that dispersion binds, as it does a large adsorbed molecule, far too high. The methods' agreement is therefore also counted without it."], "members": [{"member": "1", "note": "Its own record lists a doubt.", "r²SCAN+rVV10": 0.01, "rev-vdW-DF2": -0.08, "RPBE": 0.05}, {"member": "2", "note": "Its own record lists a doubt.", "r²SCAN+rVV10": 0.93, "rev-vdW-DF2": 0.78, "RPBE": 0.45}, {"member": "3", "note": "Its own record lists a doubt. It counts from a form of the surface 0.12 eV below the prepared one.", "r²SCAN+rVV10": 0.65, "rev-vdW-DF2": 0.5, "RPBE": 0.49}, {"member": "4", "note": "Its own record lists a doubt. It counts from a form of the surface 0.12 eV below the prepared one.", "r²SCAN+rVV10": 0.81, "rev-vdW-DF2": 0.77, "RPBE": 0.72}, {"member": "5", "note": "It counts from a form of the surface 0.12 eV below the prepared one. One of its adsorbed product's ligands still sits in a hollow of the terrace.", "r²SCAN+rVV10": 3.75, "rev-vdW-DF2": 3.5, "RPBE": 3.1}], "agreement": {"margin": 0.03, "all methods but RPBE": {"on_each_member's_sign": {"agree": 4, "disagree": 0, "too_close_to_tell": 1}, "on_each_pair's_order": {"agree": 9, "disagree": 0, "too_close_to_tell": 1}}, "all methods": {"on_each_member's_sign": {"agree": 4, "disagree": 1}, "on_each_pair's_order": {"agree": 8, "disagree": 2}}, "rev-vdW-DF2 against r²SCAN+rVV10": {"on_each_member's_sign": {"agree": 4, "disagree": 0, "too_close_to_tell": 1}, "on_each_pair's_order": {"agree": 9, "disagree": 0, "too_close_to_tell": 1}, "mean_difference": -0.136, "mean_absolute_difference_as_percent_of_the_mean_size": 11.1, "mean_absolute_difference_in_changes_between_members_as_percent_of_their_mean_size": 6.2}, "RPBE against r²SCAN+rVV10": {"on_each_member's_sign": {"agree": 4, "disagree": 0, "too_close_to_tell": 1}, "on_each_pair's_order": {"agree": 8, "disagree": 2}, "mean_difference": -0.268, "mean_absolute_difference_as_percent_of_the_mean_size": 23.1, "mean_absolute_difference_in_changes_between_members_as_percent_of_their_mean_size": 22.8}}}, {"quantity": "the desorption energy of the lowest adsorbed product found, in eV", "methods_and_checks": ["Plane-wave PAW DFT on slabs in the DFT code, with no zero-point terms. A learned potential proposed the structures, r²SCAN+rVV10 converged them, and any other method is a single point on those. This sort of step hasn't been checked against measurements. In a related check of 14 measured bonds of H, O, Cl and I atoms to metals, r²SCAN+rVV10 overbound by a mean 12% (28% in the four with a halogen), where RPBE erred by 5%. RPBE has no dispersion term, so can put a state that dispersion binds, as it does a large adsorbed molecule, far too high. The methods' agreement is therefore also counted without it."], "members": [{"member": "1", "note": "Its own record lists a doubt.", "r²SCAN+rVV10": 6.98, "rev-vdW-DF2": 7.07, "RPBE": 5.48}, {"member": "2", "note": "Its own record lists a doubt.", "r²SCAN+rVV10": 5.82, "rev-vdW-DF2": 5.81, "RPBE": 4.16}, {"member": "3", "note": "Its own record lists a doubt.", "r²SCAN+rVV10": 5.54, "rev-vdW-DF2": 5.45, "RPBE": 3.41}, {"member": "4", "note": "Its own record lists a doubt.", "r²SCAN+rVV10": 6.17, "rev-vdW-DF2": 5.69, "RPBE": 3.37}, {"member": "5", "note": "One of its adsorbed product's ligands still sits in a hollow of the terrace.", "r²SCAN+rVV10": 4.09, "rev-vdW-DF2": 3.51, "RPBE": 1.29}], "agreement": {"margin": 0.03, "all methods but RPBE": {"on_each_member's_sign": {"agree": 5, "disagree": 0}, "on_each_pair's_order": {"agree": 9, "disagree": 1}}, "all methods": {"on_each_member's_sign": {"agree": 5, "disagree": 0}, "on_each_pair's_order": {"agree": 8, "disagree": 2}}, "rev-vdW-DF2 against r²SCAN+rVV10": {"on_each_member's_sign": {"agree": 5, "disagree": 0}, "on_each_pair's_order": {"agree": 9, "disagree": 1}, "mean_difference": -0.214, "mean_absolute_difference_as_percent_of_the_mean_size": 4.4, "mean_absolute_difference_in_changes_between_members_as_percent_of_their_mean_size": 28.2}, "RPBE against r²SCAN+rVV10": {"on_each_member's_sign": {"agree": 5, "disagree": 0}, "on_each_pair's_order": {"agree": 8, "disagree": 2}, "mean_difference": -2.18, "mean_absolute_difference_as_percent_of_the_mean_size": 38.1, "mean_absolute_difference_in_changes_between_members_as_percent_of_their_mean_size": 58.3}}}, {"quantity": "the reaction energy, to the product in the gas, in eV", "methods_and_checks": ["Plane-wave PAW DFT on slabs in the DFT code, with no zero-point terms. A learned potential proposed the structures, r²SCAN+rVV10 converged them, and any other method is a single point on those. This sort of step hasn't been checked against measurements. In a related check of 14 measured bonds of H, O, Cl and I atoms to metals, r²SCAN+rVV10 overbound by a mean 12% (28% in the four with a halogen), where RPBE erred by 5%. RPBE has no dispersion term, so can put a state that dispersion binds, as it does a large adsorbed molecule, far too high. The methods' agreement is therefore also counted without it."], "members": [{"member": "1", "note": "Its own record lists a doubt.", "r²SCAN+rVV10": 6.99, "rev-vdW-DF2": 6.99, "RPBE": 5.53}, {"member": "2", "note": "Its own record lists a doubt.", "r²SCAN+rVV10": 6.75, "rev-vdW-DF2": 6.6, "RPBE": 4.61}, {"member": "3", "note": "Its own record lists a doubt. It counts from a form of the surface 0.12 eV below the prepared one.", "r²SCAN+rVV10": 6.19, "rev-vdW-DF2": 5.95, "RPBE": 3.9}, {"member": "4", "note": "Its own record lists a doubt. It counts from a form of the surface 0.12 eV below the prepared one.", "r²SCAN+rVV10": 6.99, "rev-vdW-DF2": 6.45, "RPBE": 4.08}, {"member": "5", "note": "It counts from a form of the surface 0.12 eV below the prepared one. One of its adsorbed product's ligands still sits in a hollow of the terrace.", "r²SCAN+rVV10": 7.85, "rev-vdW-DF2": 7.01, "RPBE": 4.39}], "agreement": {"margin": 0.03, "all methods but RPBE": {"on_each_member's_sign": {"agree": 5, "disagree": 0}, "on_each_pair's_order": {"agree": 7, "disagree": 1, "too_close_to_tell": 2}}, "all methods": {"on_each_member's_sign": {"agree": 5, "disagree": 0}, "on_each_pair's_order": {"agree": 6, "disagree": 3, "too_close_to_tell": 1}}, "rev-vdW-DF2 against r²SCAN+rVV10": {"on_each_member's_sign": {"agree": 5, "disagree": 0}, "on_each_pair's_order": {"agree": 7, "disagree": 1, "too_close_to_tell": 2}, "mean_difference": -0.354, "mean_absolute_difference_as_percent_of_the_mean_size": 5.1, "mean_absolute_difference_in_changes_between_members_as_percent_of_their_mean_size": 58.1}, "RPBE against r²SCAN+rVV10": {"on_each_member's_sign": {"agree": 5, "disagree": 0}, "on_each_pair's_order": {"agree": 6, "disagree": 3, "too_close_to_tell": 1}, "mean_difference": -2.45, "mean_absolute_difference_as_percent_of_the_mean_size": 35.3, "mean_absolute_difference_in_changes_between_members_as_percent_of_their_mean_size": 134.0}}}]}